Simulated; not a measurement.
{"step": "WOF4* + Si* → WOF3* + SiF*", "covered_by": "O*, 16 in the cell, or 12.9 a nm²", "face": "tetragonal WSi₂(112)", "about": "Part of a network of reactions for the thermal atomic layer deposition of WSi2 on itself. The slab was cut from the crystal at rev-vdW-DF2's lattice (a = 3.226, c = 7.858 Å), and is 8.4 Å thick, with its lowest 57% of atoms held and Si outermost. In rev-vdW-DF2 it had the lowest surface energy of 19 endings of 9 low-index faces that aren't polar, each in its smallest cell, at chemical potentials midway between those of the film's equilibria with its two neighbouring solids. In rev-vdW-DF2's tests of this slab with Cl, CO and an adatom, a finer k-mesh than the energies' moved an energy of adsorption by up to 0.005 eV (0.3%), a wider cell (where the site was the same) by 0.04 eV (2.4%), and more held layers by 0.09 eV (5.5%), where the percentages are of those energies' mean size. Its outer atoms shift off their symmetric places, in patterns that lie within 0.02 eV a cell of one another. The film is taken to be this form of the crystal, though it may grow in another, or be amorphous.", "method": "Plane-wave PAW DFT in our DFT code. rev-vdW-DF2 made the structures and vibrations, from starts that learned potentials proposed, and r²SCAN+rVV10, optB88-vdW and RPBE are single points on those structures. optB88-vdW is close kin to rev-vdW-DF2, so their agreement shows little. RPBE has no dispersion, so it binds large fragments too weakly, to the slab and to each other. A star marks what is adsorbed. Energies are electronic, with no zero-point energy unless they say so. PET-MAD ran with D3 dispersion. The slab is W24Si60, with its lowest 48 atoms held, in a cell of 1.24 nm² by 27.5 Å, with a dipole correction. Its k-mesh is 2×2 shifted for structures and 3×3 for energies, which are extrapolated from a Gaussian smearing of 0.2 eV. Each energy had a search for lower electronic states. rev-vdW-DF2's also tested for a magnet, and the other methods have spin only where it found one. In a bond or a structure the slab's atoms are marked (s) and the layer's (l), and z is from the slab's highest atom under the layer alone. Atoms count as bonded within 1.22 times the sum of their covalent radii plus 0.1 Å, and hollows of different stacking aren't told apart. Wavenumbers are with the slab held still, so by the reduced mass the stretch of a bond to one of its atoms is too low, by up to about half where that atom is much the lighter. The layer is held still too, so the stretch of a heavy atom's bond to one of its light atoms can be several times too low. The layer's copies are spectators, and whatever the equation names is added to them. Every structure has that same count, which stay whole on the slab but are arranged anew, and its energy is taken against the layer alone, as its own search arranged it, which needn't be the lowest way. What is added can squeeze the spectators into the rest of a small cell, which can cost more than on a wide face at this coverage. Only a metal atom that is added, bare or in a complex, may bond to spectators, and not if one of its ligands is their like. Any other bond to one counts as another species, and so as another step. Whether such a layer would form, or last at a process's temperature, isn't tested here. Each reactant and product is at its lowest found, in a cell of its own with the whole layer. But WOF4* was sought by landing the free molecule, so a lower form may lie behind a barrier. A path may pass through such a form, and the values still count from the given one.", "the_layer_alone_in_rev-vdW-DF2": {"copies_by_their_bonds": {"O to 2 Si": 12, "O to 2 Si and 1 W": 3, "O to 1 Si and 1 W": 1}, "copies_under_a_slab_atom": 3, "it_rebuilds_the_face": "It moves atoms of the slab by up to about 1.7 Å."}, "search": "The learned potential PET-MAD began 18 scans and 40 guesses with the bonds half made, tried tops in 64 further arrangements of the spectators, and refined the lowest. A further search put DFT's top on the clean face among the spectators. DFT tried only the lowest few paths, and a lower one may exist. Moves between sites, of the spectators too, are taken to be faster than the step.", "known_errors": ["Against 15 barriers of small molecules on Ru, Rh, Ir and NiAl, derived from measurements (three are those of functionals that match molecular beams, one of them RPBE), the mean absolute error was 0.41 eV (46% of the mean size) in rev-vdW-DF2, 0.50 (55%) in r²SCAN+rVV10, 0.35 (39%) in optB88-vdW and 0.16 (18%) in RPBE. On average rev-vdW-DF2 put the 7 from the gas 0.56 eV (77%) too low, the 5 splittings on the surface 0.29 eV (31%) too low and the 3 recombinations 0.28 eV (22%) too high. In rev-vdW-DF2, 29 differences between them of over 0.2 eV (0.87 on average) were 58% off, and 86% had the right sign. So rev-vdW-DF2 missed our pass mark (0.2 eV and 25%, with differences under 50% off and 85% right in sign). RPBE met it. Trends between faces are barely tested. No measured case had a halogen, a precursor or a large ligand, or was on Mo or a silicide.", "In all 26 whole reactions that were checked against tabulated enthalpies (of metal halides, carbonyls and RuO₄), all four methods put the way from the gaseous precursor to the film too far uphill, by a mean 1.6 to 1.9 eV a molecule (47% to 57% of the mean size). Their spread doesn't show this error, and how it's shared among the steps is unknown.", "That check is of clean faces. Among spectators only two values were checked, water's binding among O on Ru and CO's barrier to burning among O on Rh (with 0.44 of a layer, against the measured 0.5), and the mean absolute error was 0.18 eV (20% of the mean size) in rev-vdW-DF2, 0.33 (37%) in r²SCAN+rVV10, 0.18 (21%) in optB88-vdW and 0.27 (30%) in RPBE. These are too few for a pass.", "A lower arrangement may exist. A fragment that is no step's reactant has seldom had such a start.", "Of 161 random states and tops on covered faces, a search twice as long from another seed found one lower by over 0.1 eV for 29 (18%), by 1.12 eV at most, and only a higher one for 25. It found one for 1 of the 2 that had none.", "In 14 random cases with no spin in the narrower cells, VASP's r²SCAN+rVV10 gave the saddles' heights over their two ends within 0.008 eV of this program's on average (1.0% of their mean size), and 0.04 eV at worst."], "outcome": "The top is a saddle that was converged on DFT's forces, with a negative curvature along its mode. DFT relaxations from its two sides gave the structures before and after it. Those could stop at 0.05 eV/Å, so either may be a shelf and no true minimum.", "top_above_the_reactants_eV": {"covered": {"r²SCAN+rVV10": 2.76, "optB88-vdW": 2.98, "RPBE": 2.67}, "clean": {"rev-vdW-DF2": 0.39, "r²SCAN+rVV10": 0.46, "optB88-vdW": 0.36, "RPBE": 0.57}}, "top_above_the_products_eV": {"covered": {"r²SCAN+rVV10": 3.77, "RPBE": 1.83}, "clean": {"rev-vdW-DF2": 2.15, "r²SCAN+rVV10": 2.66, "optB88-vdW": 2.04, "RPBE": 1.77}}, "reaction_energy_eV": {"covered": {"rev-vdW-DF2": -0.3, "r²SCAN+rVV10": -1.01, "optB88-vdW": 0.02, "RPBE": 0.84, "range": "1.85 eV, 341% of their mean size (1.03 eV without RPBE)", "signs": "differ, but only by RPBE's"}, "clean": {"rev-vdW-DF2": -1.77, "r²SCAN+rVV10": -2.19, "optB88-vdW": -1.68, "RPBE": -1.2}}, "rise_of_the_top_from_the_clean_face_eV": {"r²SCAN+rVV10": 2.85, "optB88-vdW": 3.6, "RPBE": 3.5, "signs": "agree"}, "rates": {"about": "By transition-state theory, at kT/h over the highest in free energy of the top and the two sides, with no tunnelling, diffusion or count of equivalent paths. Where two fragments meet, a constant is per site, and is to be multiplied by both coverages. The adsorbate's atoms vibrate harmonically on a rigid slab, with imaginary modes and those under 50 cm⁻¹ raised to that, which understates the entropy of what is loosely bound. They leave out the layer's own vibrations and the entropy of its arrangements.", "°C": [200, 300, 400], "forward": {"rev-vdW-DF2_zero_point_change_to_the_top_eV": -0.02, "rev-vdW-DF2_prefactor_over_the_top_at_300_°C_per_s": "5.5e+12", "log10_rate_constant_per_s": {"rev-vdW-DF2": [-15.4, -10.4, -7.0], "r²SCAN+rVV10": [-16.5, -11.3, -7.7], "optB88-vdW": [-18.9, -13.3, -9.4], "RPBE": [-15.6, -10.6, -7.1], "range": [3.5, 2.9, 2.4], "range_without_RPBE": [3.5, 2.9, 2.4]}}, "backward": {"rev-vdW-DF2_zero_point_change_to_the_top_eV": -0.05, "rev-vdW-DF2_prefactor_over_the_top_at_300_°C_per_s": "3.5e+14", "log10_rate_constant_per_s": {"rev-vdW-DF2": [-16.5, -11.0, -7.1], "r²SCAN+rVV10": [-25.1, -18.1, -13.2], "optB88-vdW": [-16.5, -11.0, -7.2], "RPBE": [-4.5, -1.1, 1.3], "range": [20.6, 17.0, 14.5], "range_without_RPBE": [8.6, 7.1, 6.1]}}}, "in_rev-vdW-DF2": {"apart": {"WOF4*": "F to 1 Si", "Si*": "Si to 4 Si and 1 W", "WOF3*": "W to 5 Si and 1 W; F to 1 Si (×2); O to 2 Si", "SiF*": "Si to 3 Si"}, "along_the_path": {"before": {"eV_against_the_top_on_the_structures_mesh": -0.64, "parting_W1–F3_Å": 1.86, "forming_F3–Si7_Å": 3.5, "bonded": "Si to 3 Si"}, "top": {"eV_against_the_top_on_the_structures_mesh": 0.0, "parting_W1–F3_Å": 1.98, "forming_F3–Si7_Å": 2.19, "bonded": "W to 1 Si; Si to 5 Si and 1 W"}, "after": {"eV_against_the_top_on_the_structures_mesh": -1.06, "parting_W1–F3_Å": 3.46, "forming_F3–Si7_Å": 1.61, "bonded": "W to 1 Si; Si to 2 Si"}}, "at_the_top": {"bonds_to_the_slab_Å": {"W1–Si(s)": [3.03], "Si7–Si(s)": [2.3, 2.32, 2.43, 2.76, 2.92], "Si7–W(s)": [3.16]}, "own_bonds_Å": {"W1–F2": 1.86, "W1–F3": 1.98, "W1–F4": 1.87, "W1–F5": 1.84, "W1–O6": 1.7, "F3–Si7": 2.19}, "bader_charge_e": -0.23, "bader_charges_e": {"W1": 2.98, "F2": -0.59, "F3": -0.71, "F4": -0.62, "F5": -0.57, "O6": -0.73, "Si7": 0.01}, "work_function_eV": {"the_layer_alone": 5.9, "with_it": 5.69}, "wavenumbers_cm-1": "107i 23 40 47 61 82 122 168 189 200 229 236 266 271 284 418 446 633 661 684 998", "to_the_nearest_spectators_Å": ["Si7–O(l) 2.75", "F4–O(l) 2.88", "Si7–O(l) 2.92"]}}, "notes": ["The two faces' tops are bound in unlike ways, so their difference includes a change of path."], "doubts": ["Some of these results are doubtful; see the notes after them."], "notes_on_the_results": {"doubts": ["WOF4*, with the layer, moves an atom of the slab by about 1.7 Å, so it doesn't simply lie on the face as that was cut.", "On PET-MAD 29 of 112 starts of WOF4* broke up, so it may split where it reaches the slab, as most of those starts put it in a ready hole in the layer. Its state is only the lowest that stayed whole.", "Si*, with the layer, moves an atom of the slab by about 1.68 Å, so it doesn't simply lie on the face as that was cut.", "WOF3*, with the layer, moves an atom of the slab by about 1.73 Å, so it doesn't simply lie on the face as that was cut.", "In rev-vdW-DF2 2 of 5 starts of WOF3* on the clean face didn't stay as they were. The lowest of those became WOF2* + F*, 0.30 eV below the given state, which may be short-lived.", "SiF*, with the layer, moves an atom of the slab by about 1.59 Å, so it doesn't simply lie on the face as that was cut.", "SiF* on the clean face moves distant atoms of the slab by up to 0.41 Å, so its energy may include a change of the face itself.", "The top, with the layer, moves an atom of the slab by about 1.72 Å, so it doesn't simply lie on the face as that was cut."]}, "run_times": ["a search for a fragment's layers with the learned potential PET-MAD (113 atoms): 4,256 s on 16 vCPUs (AMD EPYC).", "anneals by molecular dynamics, and relaxations with a learned potential, and not DFT (100 atoms): 118 s on one shared H100.", "relaxations with a learned potential, and not DFT (100 atoms): 2 s on one shared H100.", "rev-vdW-DF2 relaxation of a slab in our DFT code, 3 runs (100 atoms): 112 to 137 s each on 16 vCPUs (AMD EPYC).", "rev-vdW-DF2 single point on a slab in our DFT code, with a search for lower electronic states, 4 runs (100 to 107 atoms): 39 to 421 s each on 16 vCPUs (AMD EPYC, Intel Xeon).", "a search for a fragment's poses with the learned potential PET-MAD (90 atoms): 1,081 s on 16 vCPUs (AMD EPYC).", "a search for a step's saddles with the learned potential PET-MAD, 3 runs (91 to 107 atoms): 1,608 to 2,530 s each on 16 vCPUs (AMD EPYC, Intel Xeon).", "a search for a fragment's poses among spectators with the learned potential PET-MAD (106 atoms): 1,336 s on 16 vCPUs (Intel Xeon).", "rev-vdW-DF2 search for a saddle and its ends in our DFT code, with the learned potential PET-MAD choosing the steps, 2 runs (107 atoms): 661 to 2,241 s each on 16 vCPUs (AMD EPYC, Intel Xeon).", "r²SCAN+rVV10 single point on a slab in our DFT code, with a search for lower electronic states, 2 runs (100 to 107 atoms): 160 to 227 s each on 16 vCPUs (AMD EPYC).", "optB88-vdW single point on a slab in our DFT code, with a search for lower electronic states, 2 runs (100 to 107 atoms): 50 to 83 s each on 16 vCPUs (AMD EPYC, Intel Xeon).", "RPBE single point on a slab in our DFT code, with a search for lower electronic states, 2 runs (100 to 107 atoms): 37 to 95 s each on 16 vCPUs (AMD EPYC, Intel Xeon).", "rev-vdW-DF2 force constants of an adsorbate by finite differences in our DFT code, 2 runs (107 atoms): 294 to 421 s each on 16 vCPUs (AMD EPYC)."]}